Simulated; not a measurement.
{"film": "amorphous Ga–Zn oxide (Ga:Zn = 1:1)", "defect": "one added H", "method": "Plane-wave PAW DFT in VASP 6.6.1, with the potentials In_d, Ga_d_GW, Zn, O and H, at 450 eV, in a periodic amorphous cell of about 72 metal atoms, made self-consistent at the one k-point (¼, ¼, ¼). Each run begins with a rough one in PBEsol, which in a charged cell gives a BRMIX warning, as it starts from neutral atoms. Every run is a single point at a structure that r²SCAN relaxed in our DFT code, in a cell that a learned potential had quenched. A defect's structure is a minimum from a search about one site. It needn't be the lowest there, nor its charge the stable one. The cell has one defect for about 100 O, and a uniform background cancels any charge. Its O are matched to the perfect film's by the least movement, which also names any vacant site, and a distance from the defect is from the nearest of that site and its H. r²SCAN and LAK are meta-GGAs, and HSE06 is a screened hybrid. A shift is a core electron's binding energy, as XPS sees it, less its element's mean in the perfect cell. An initial-state shift has no hole, and is that of the depth of r²SCAN's 1s level, for the metals too. A shift with the hole comes from the cost in total energy of taking an electron from one atom's O 1s, In 3d, Ga 2p or Zn 2p shell and out of the cell, while the valence electrons relax, without spin, and the atoms and the other core electrons are held. That cost less the 1s level's depth is set against its mean over eight O, or two atoms of that metal, drawn at random from the perfect cell, and the difference is added to the initial-state shift. A defect's cell is aligned with the perfect one on the levels of the half of the atoms that lie furthest from the defect. The atoms described are any hydroxyl's O, the nearest metal to any H on metal and, where electrons are trapped, the nearby metal or pair of metals whose spheres gain most s electrons in r²SCAN. Beside an H, those must also match the metals that hold the electrons in our DFT code. If that leaves no O or no metal, the most changed one is added, which is that within 4 Å whose 1s level the defect moves most, up or down. In, Ga and Zn count as bonded to O within 2.65, 2.35 and 2.5 Å, and to H within 2.45, 2.2 and 2.25, and H to O within 1.3.", "film's_making": "The film is modelled by 8 cubic, periodic and stoichiometric cells of 162 atoms, with no surface and no hydrogen of their own. A learned potential cooled each from a melt, at 10 K/ps from 1,900 to 700 K, at no pressure. r²SCAN relaxed the cells to zero pressure, though a cube keeps a shear stress of about 1 GPa, and aged them: it put a vacancy (neutral, and +2) or a proton at each O, or a hydride beside each metal atom, relaxed, undid that and relaxed again, and kept any form that was over 0.04 eV lower with no O–O or metal–metal bond. A wider search can still find lower ones. A sputtered or ALD film isn't made so, and its structure may differ.", "known_errors": "An initial-state shift can have the wrong sign beside a defect: in our first 450 or so defects, r²SCAN's hole added 0.4 to 1.0 eV at a hydroxyl, and took 0.3 to 1.0 eV from a metal with trapped electrons, 0.2 ± 0.1 from a hydride's metal and 0.1 ± 0.2 from an O beside a vacancy. Beside a charged defect that was alone, with no free carriers, the shifts would be roughly 0.2 eV higher for each positive charge and lower for each negative one, which can be 100% of them, and that isn't added. The few drawn atoms leave the zero of the shifts with a hole unsure by about 0.04 eV, or 8% of a shift of 0.5 eV. In five defects' cells, a cutoff of 600 eV or four k-points moved r²SCAN's shifts by at most 0.01 eV, or 2% of their mean size. Between gases, such shifts were within about 5% of those of PySCF with all electrons, though each metal had only two or three gases. No larger cell was tried, and no second code has repeated a film.", "lab_check": "Against hydroxyls' measured O 1s shifts in eight crystalline hydroxides and oxyhydroxides, r²SCAN's were 14% (0.16 eV) off on average, mostly too small, which passes our bar of 25%. LAK's and HSE06's were 12% off. In amorphous InGaZnO₄, ZnGa₂O₄ and ZnAl₂O₄, seven separations of O 1s from a metal's line, less the same in that metal's own oxide, were 92% (0.23 eV) off in r²SCAN, which misses that bar, though the sources themselves scatter by 0.1 to 0.3 eV. The shifts of metal–metal bonds in GaSe and InSe had the right sign and were 33% too small, but are too few for a test. No shift at a vacancy or a hydride was checked.", "series": "XPS shifts: added H atoms in amorphous Ga–Zn oxide (Ga:Zn = 1:1)", "cell": {"name": "cell 7, site 87", "atoms_with_no_defect": "Ga36 Zn36 O90", "side_Å": 12.69, "film's_density_g/cm³": 5.17}, "charge": "−1", "hydrogen_is": "a hydroxyl", "atoms_within_4_Å_of_the_defect_or_described_below,_by_their_numbers_in_this_cell,_xyz_in_Å": "H 162: 0.00 0.00 0.00; O 140: -0.20 0.94 0.16; O 87: 0.02 -2.33 -0.14; Zn 54: 1.55 1.74 -0.34; Ga 33: -1.02 0.99 1.90; Zn 44: -1.57 -1.74 0.71; O 122: -0.64 -0.81 2.22; O 103: -2.56 -0.02 0.54; Zn 37: -2.14 1.11 -1.08; O 146: 1.77 0.60 -1.93; Ga 22: 0.16 -2.51 -1.94; O 101: -1.11 -1.47 -2.72; Zn 46: 1.88 0.29 2.73; O 95: -0.94 1.71 -2.70; O 127: 2.48 1.73 1.40; O 84: 0.35 1.54 3.16; Ga 10: 0.78 1.33 -3.32; O 128: 2.43 -1.55 2.29; O 137: 0.94 3.50 -0.97; Ga 13: 2.97 -0.79 -2.20; O 105: -2.21 2.37 2.00; Zn 51: 0.75 -3.58 1.19; O 120: 1.86 -2.23 -2.61; Ga 11: -2.92 -1.79 -2.06; O 124: -3.41 0.00 -2.09; Zn 63: -3.37 -3.48 -0.41", "about_this_form": ["Its H is bonded as at charge +1, and metals nearby trap the two further electrons. Except in Ga-rich films with no In, such forms nearly always lie over their site's form at +1 in HSE06, even with the Fermi level at the conduction edge.", "The film doesn't go back once this defect is undone, so its changes include a lasting rearrangement."], "atoms": [{"line": "O 1s of atom 140", "is": "a hydroxyl's O", "neighbours_(and_how_many_O_each_metal_has)": "Ga at 1.93 Å (5 O), Zn at 1.98 Å (4 O), Zn at 2.31 Å (5 O); H at 0.972 Å", "from_the_defect_Å": 0.97, "in_the_perfect_film": "Ga at 1.90 Å (4 O), Zn at 1.98 Å (4 O), Zn at 1.99 Å (4 O), Zn at 2.03 Å (4 O)", "moved_from_there_Å": 0.38, "initial-state_shift_in_r²SCAN_eV": 0.92, "of_which_the_change_from_the_perfect_film_eV": 0.45, "shift_with_the_hole_eV": {"r²SCAN": 1.65, "LAK": 1.75, "HSE06": 1.67}}, {"line": "Ga 2p of atom 11", "is": "a metal with a share of the trapped electrons", "neighbours": "O at 1.86, 1.90 and 1.95 Å; nearest metal Zn at 2.40 Å", "from_the_defect_Å": 4.0, "in_the_perfect_film": "O at 1.82, 1.82, 1.88 and 1.89 Å; nearest metal Ga at 3.13 Å", "moved_from_there_Å": 0.3, "s_electrons_gained_in_r²SCAN": 0.13, "initial-state_shift_in_r²SCAN_eV": -0.21, "of_which_the_change_from_the_perfect_film_eV": -0.64, "shift_with_the_hole_eV": {"r²SCAN": -0.66, "LAK": -0.68, "HSE06": -0.72}}, {"line": "Zn 2p of atom 63", "is": "a metal with a share of the trapped electrons", "neighbours": "O at 1.89, 1.93 and 2.18 Å; nearest metal Ga at 2.40 Å", "from_the_defect_Å": 4.86, "in_the_perfect_film": "O at 1.85, 1.93, 1.94 and 2.14 Å; nearest metal Ga at 2.77 Å", "moved_from_there_Å": 0.64, "s_electrons_gained_in_r²SCAN": 0.08, "initial-state_shift_in_r²SCAN_eV": 0.36, "of_which_the_change_from_the_perfect_film_eV": 0.32, "shift_with_the_hole_eV": {"r²SCAN": -0.42, "LAK": -0.51, "HSE06": -0.51}}], "other_atoms_within_4_Å": {"columns": "the atom (and its neighbours), its distance from the defect in Å, its initial-state shift in r²SCAN, and the change in that from the perfect film, in eV", "rows": ["O 87 (GaZn2) 2.34 0.04 0.16", "Zn 54 (4 O) 2.35 0.00 -0.11", "Ga 33 (5 O, was 4 O) 2.37 0.12 -0.07", "Zn 44 (4 O) 2.45 0.28 0.26", "O 122 (Ga2Zn) 2.45 -0.25 -0.36", "O 103 (Ga2Zn2) 2.62 -0.39 -1.02", "Zn 37 (5 O, was 4 O) 2.64 -0.40 -0.40", "O 146 (Ga2Zn) 2.68 0.02 -0.05", "Ga 22 (4 O) 3.17 0.13 -0.04", "O 101 (Ga3) 3.29 0.34 -0.45", "Zn 46 (4 O) 3.33 0.28 -0.20", "O 95 (GaZn3) 3.34 -0.27 -0.08", "O 127 (GaZn3) 3.34 0.36 -0.18", "O 84 (GaZn3) 3.53 -0.03 -0.37", "Ga 10 (4 O) 3.66 -0.24 -0.04", "O 128 (Ga2Zn) 3.68 -0.15 -0.14", "O 137 (GaZn3) 3.75 -0.07 -0.09", "Ga 13 (4 O) 3.78 -0.07 -0.03", "O 105 (GaZn2) 3.81 -0.34 -0.20", "Zn 51 (4 O) 3.85 -0.05 0.18", "O 120 (Ga3) 3.90 0.29 0.08", "O 124 (Ga2Zn) 4.00 -0.54 -0.65"]}, "initial-state_shifts_in_r²SCAN_of_the_cell's_89_O_other_than_a_hydroxyl's": {"mean_change_from_the_perfect_film_of_the_13_within_4_Å_eV": -0.26, "greatest_eV": {"here": 0.66, "at_the_same_sites_in_the_perfect_film": 0.78}, "number_over_+0.8_eV": {"here": 0, "at_the_same_sites_in_the_perfect_film": 0}}, "rough_addition_to_the_shifts_beside_the_defect_if_it_were_alone,_with_no_background_or_free_carriers,_as_a_point_charge_in_the_film's_calculated_static_permittivity_eV": -0.25, "mean_seconds_for_one_hole_on_16_vCPUs,_with_the_last_two_starting_from_r²SCAN's_orbitals": {"the start in PBEsol": 254, "r²SCAN": 303, "LAK": 319, "HSE06": 2641}, "run_times": ["r²SCAN ground state, with core levels and field gradients, in VASP, 2 runs (162 to 163 atoms): 367 to 645 s each on 16 vCPUs (AMD EPYC).", "single points with a core hole in r²SCAN, then LAK, then HSE06, in VASP, 3 runs (163 atoms): 3,106 to 4,341 s each on 16 vCPUs (AMD EPYC).", "LAK ground state, with core levels and field gradients, in VASP (163 atoms): 634 s on 16 vCPUs (AMD EPYC).", "HSE06 ground state, with core levels and field gradients, in VASP (163 atoms): 4,249 s on 16 vCPUs (AMD EPYC)."]}